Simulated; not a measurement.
{"material": "amorphous SiO₂/largely crystalline HfO₂ with an oxide layer of 75% La and 25% Mg", "family": "dipole layers between amorphous silica and largely crystalline hafnia", "design": {"dopant": "La", "codopant": "Mg", "share": 25}, "added_cations_1e14_per_cm2": {"La": 5.44, "Mg": 1.81}, "method": "Learned potentials made this structure. NEP89 quenched the two films, and PET-MAD relaxed them, and then, with every mass set to 25 u, melted the middle of the stack at 5000 K, held it at 3200 K for 4.5 ps, cooled it to 1400 K in 9 ps and then to 100 K, and relaxed it. r²SCAN at 500 eV (PAW, Γ point, dipole correction) then relaxed it for up to 12 steps, towards 0.12 eV/Å. Atoms tagged 0 stayed where the potentials put them, and those tagged 2 moved as one body. The undoped stacks' and crystalline oxides' values were calculated beforehand in the DFT code, with the same PAW files. A threshold shift is the vacuum step of a blank, which is the same stack with a layer of HfO₂, less this stack's.", "check_against_measurements": "This method missed its check: for six elements, differences between mean shifts were 0.32 V off, where 0.25 was allowed and predicting no change gives 0.44. That supports a large change's direction, and not its size. The other quantities are unchecked.", "limits": "There is no silicon channel, gate metal or fixed charge, and the layer was put at the interface by hand. The potentials have no explicit long-range electrostatics. PET-MAD's energies favour large dipoles more than r²SCAN's do, so it probably exaggerates differences between layers. The slab's free faces can set its gap. The melt's height is fixed by an assumed volume for each oxide, which the added thickness mostly repeats.", "note": "This is one small glass. Its step scatters from glass to glass by 0.6 to 1.2 V, depending on the layer, so only the mean of many is a prediction. A state's shares are as the DFT code divides it among the atoms, and another division would give other shares.", "zero_of_the_shifts": "The blank only adds HfO₂ to HfO₂, which should shift nothing, yet its vacuum step lies 0.26 ± 0.05 V from that of the stack with no layer, for an unknown cause. So the zero of these shifts is unsure by about that much, and those from the blank were mostly more negative than the measured ones.", "threshold_shift_of_all_cells_V": {"mean": -0.544, "standard_error": 0.069, "cells": 126, "mean_from_the_stack_with_no_layer": -0.279}, "r2SCAN": {"vacuum_step_hafnia_less_silica_eV": -2.418, "slab_gap_eV": 3.658, "highest_filled_state_shares": {"Si": 0.04, "O": 0.94, "Hf": 0.0, "La": 0.0, "Mg": 0.01}, "lowest_empty_state_shares": {"Si": 0.0, "O": 0.4, "Hf": 0.59, "La": 0.01, "Mg": 0.0}, "threshold_shift_V": 1.567, "largest_force_left_eV_per_angstrom": 0.061, "dopants": {"La": {"effective_coordination_number": 5.17, "oxygen_bond_angstrom": 2.413, "share_of_its_oxygens_on_Si": 0.6, "share_of_its_oxygens_on_Hf": 0.6}, "Mg": {"effective_coordination_number": 4.18, "oxygen_bond_angstrom": 2.015, "share_of_its_oxygens_on_Si": 0.33, "share_of_its_oxygens_on_Hf": 0.67}}, "Si_O_Si_bridges": 39, "oxygens_on_one_Si": 18, "O_O_bonds": 0}, "structure_from_the_learned_potentials": {"cell_angstrom": [10.5, 10.5, 29.0], "elements": "Si O Si O O O O O O Si O O O O Si Si O Si O Si O O O O Si O Si Si O O Si O O Si Si Si O O O Si O Si O O O Si Si Si Si O O O O O O O O O O O Si Si O O Si O O Si O O O O O O O Hf Hf O O Hf O O O Hf O O Hf O Hf O O Hf O Hf O O Hf Hf O O Hf O O Hf O O O O Hf Hf Hf O O O O O Hf O Hf O O O O O O O O Hf Hf O O O Hf Hf Hf O O O O O O Hf Hf O La O La O O La Mg La O O La O O O O Mg La O O", "tags": "0001010000110101000111100111100111110110010100100001100100011101111000111121211111212121212121111122121121212222111221222221121112212212122212221111111111111111111", "positions_angstrom": [[9.522, 5.212, 6.476], [1.116, 10.161, 7.686], [8.882, 2.516, 6.469], [2.561, 9.731, 12.199], [2.77, 6.05, 5.644], [2.562, 1.252, 14.628], [8.828, 3.955, 5.692], [6.67, 3.954, 9.042], [2.35, 8.626, 5.761], [1.227, 9.735, 6.097], [7.982, 8.608, 13.194], [0.094, 5.315, 11.987], [7.623, 1.512, 6.202], [4.521, 8.338, 10.106], [9.323, 7.994, 6.416], [3.346, 4.449, 9.229], [2.025, 3.406, 5.381], [4.542, 7.228, 8.927], [2.175, 1.933, 7.432], [2.914, 0.6, 11.362], [8.451, 1.113, 10.715], [0.51, 1.589, 9.432], [1.828, 1.654, 12.003], [5.944, 7.46, 8.108], [6.15, 8.318, 6.728], [4.296, 1.147, 11.966], [7.234, 7.198, 12.984], [10.051, 7.918, 9.542], [2.785, 0.479, 9.76], [8.635, 5.38, 7.844], [1.447, 2.0, 5.974], [6.76, 9.659, 10.464], [6.194, 2.476, 11.047], [2.73, 5.276, 15.948], [9.195, 5.664, 11.346], [1.408, 1.683, 13.617], [1.71, 0.561, 5.254], [4.233, 3.103, 9.474], [6.39, 7.261, 11.6], [3.375, 7.465, 6.212], [9.518, 6.581, 5.633], [5.302, 2.337, 12.4], [7.717, 8.217, 6.308], [4.312, 5.754, 9.56], [3.365, 7.484, 7.837], [2.111, 4.739, 6.357], [3.547, 8.682, 13.126], [8.258, 4.146, 8.819], [6.875, 0.624, 7.368], [3.033, 4.495, 7.653], [9.944, 7.774, 7.922], [9.254, 8.764, 15.914], [0.955, 3.219, 13.812], [5.924, 9.937, 6.82], [8.842, 2.826, 8.067], [9.437, 9.331, 10.074], [4.935, 7.755, 5.757], [0.576, 4.932, 6.856], [10.242, 9.147, 5.727], [0.988, 7.743, 10.159], [8.166, 10.295, 9.87], [5.775, 2.693, 9.48], [5.98, 1.523, 8.36], [9.023, 6.867, 10.311], [5.708, 8.66, 11.157], [8.829, 4.342, 10.352], [8.128, 5.821, 12.635], [1.67, 0.915, 8.584], [10.326, 1.927, 6.097], [8.086, 10.448, 8.213], [2.133, 4.367, 10.249], [0.307, 8.487, 13.651], [2.967, 7.299, 12.535], [6.382, 6.795, 14.32], [1.465, 4.542, 23.742], [8.54, 9.884, 17.449], [8.47, 5.987, 22.212], [1.494, 1.31, 19.982], [9.489, 9.029, 18.902], [10.434, 7.531, 19.647], [8.161, 3.163, 19.262], [0.041, 3.676, 18.56], [6.713, 2.151, 21.736], [10.065, 1.923, 19.512], [1.458, 2.098, 23.679], [5.949, 3.104, 16.424], [3.214, 3.394, 23.318], [4.854, 7.368, 19.54], [6.715, 3.401, 23.322], [5.342, 3.019, 19.336], [4.968, 9.792, 23.738], [3.366, 2.056, 19.477], [10.212, 7.394, 21.721], [3.589, 8.831, 19.712], [8.488, 0.757, 20.143], [1.692, 8.504, 19.594], [9.334, 9.68, 14.147], [3.077, 0.091, 16.234], [6.718, 10.121, 21.925], [8.471, 9.799, 23.736], [6.439, 1.249, 15.717], [3.218, 4.865, 21.926], [9.799, 1.117, 17.74], [6.772, 1.648, 19.534], [10.214, 10.12, 21.915], [4.799, 0.564, 20.047], [3.213, 2.144, 21.73], [1.81, 4.058, 16.506], [4.968, 0.735, 22.216], [10.218, 8.648, 23.304], [1.466, 0.732, 22.204], [10.207, 2.148, 21.724], [1.268, 9.958, 16.374], [2.11, 5.927, 14.66], [8.557, 6.282, 19.95], [8.466, 2.106, 23.688], [4.968, 5.983, 22.215], [5.182, 10.312, 15.744], [3.219, 8.646, 23.308], [6.728, 7.399, 21.73], [3.221, 7.392, 21.726], [3.22, 10.117, 21.918], [4.962, 4.544, 23.746], [7.019, 8.532, 17.843], [6.619, 5.516, 18.09], [1.467, 7.351, 23.674], [3.726, 9.202, 17.754], [1.53, 5.06, 18.439], [8.65, 4.883, 18.298], [8.478, 7.355, 23.687], [6.717, 4.872, 21.933], [6.958, 0.829, 17.733], [8.466, 0.739, 22.21], [1.467, 5.978, 22.208], [5.117, 4.272, 17.818], [4.961, 2.101, 23.692], [3.303, 1.526, 17.615], [4.973, 7.352, 23.685], [8.467, 4.549, 23.743], [10.217, 4.866, 21.922], [3.234, 4.053, 18.852], [6.723, 8.649, 23.314], [10.213, 3.395, 23.314], [1.469, 9.792, 23.729], [10.344, 2.717, 16.034], [1.333, 5.951, 20.153], [1.004, 7.844, 15.849], [6.229, 2.032, 13.748], [3.33, 8.802, 14.732], [5.298, 8.004, 16.525], [1.244, 8.156, 11.957], [6.279, 4.494, 14.465], [5.027, 9.12, 12.584], [4.367, 5.085, 15.966], [2.352, 4.975, 12.443], [8.695, 4.219, 16.401], [8.267, 0.587, 15.418], [4.646, 3.77, 12.849], [10.476, 0.88, 13.694], [6.828, 7.307, 19.499], [10.128, 2.44, 11.168], [10.327, 6.282, 17.951], [2.578, 6.361, 17.204]]}, "structure_after_r2SCAN": {"cell_angstrom": [10.5, 10.5, 29.0], "elements": "Si O Si O O O O O O Si O O O O Si Si O Si O Si O O O O Si O Si Si O O Si O O Si Si Si O O O Si O Si O O O Si Si Si Si O O O O O O O O O O O Si Si O O Si O O Si O O O O O O O Hf Hf O O Hf O O O Hf O O Hf O Hf O O Hf O Hf O O Hf Hf O O Hf O O Hf O O O O Hf Hf Hf O O O O O Hf O Hf O O O O O O O O Hf Hf O O O Hf Hf Hf O O O O O O Hf Hf O La O La O O La Mg La O O La O O O O Mg La O O", "tags": "0001010000110101000111100111100111110110010100100001100100011101111000111121211111212121212121111122121121212222111221222221121112212212122212221111111111111111111", "positions_angstrom": [[9.522, 5.212, 6.476], [1.116, 10.161, 7.686], [8.882, 2.516, 6.469], [2.721, 9.573, 12.081], [2.77, 6.05, 5.644], [2.75, 1.039, 14.439], [8.828, 3.955, 5.692], [6.67, 3.954, 9.042], [2.35, 8.626, 5.761], [1.227, 9.735, 6.097], [8.046, 8.422, 13.06], [0.187, 5.145, 11.988], [7.623, 1.512, 6.202], [4.58, 8.352, 10.092], [9.323, 7.994, 6.416], [3.349, 4.437, 9.208], [2.025, 3.406, 5.381], [4.542, 7.228, 8.927], [2.175, 1.933, 7.432], [3.051, 0.443, 11.231], [8.55, 1.073, 10.754], [0.527, 1.564, 9.442], [1.959, 1.486, 11.858], [5.944, 7.46, 8.108], [6.15, 8.318, 6.728], [4.438, 0.977, 11.838], [7.28, 7.027, 12.85], [10.145, 7.913, 9.515], [2.858, 0.402, 9.642], [8.635, 5.38, 7.844], [1.447, 2.0, 5.974], [6.873, 9.603, 10.452], [6.286, 2.411, 10.982], [2.906, 5.023, 15.747], [9.328, 5.583, 11.322], [1.578, 1.475, 13.457], [1.71, 0.561, 5.254], [4.251, 3.114, 9.511], [6.466, 7.122, 11.449], [3.375, 7.465, 6.212], [9.518, 6.581, 5.633], [5.42, 2.17, 12.321], [7.717, 8.217, 6.308], [4.283, 5.758, 9.576], [3.365, 7.484, 7.837], [2.111, 4.739, 6.357], [3.689, 8.501, 12.986], [8.258, 4.146, 8.819], [6.875, 0.624, 7.368], [3.033, 4.495, 7.653], [9.944, 7.774, 7.922], [9.37, 8.483, 15.671], [1.088, 3.002, 13.651], [5.924, 9.937, 6.82], [8.842, 2.826, 8.067], [9.527, 9.314, 10.057], [4.935, 7.755, 5.757], [0.576, 4.932, 6.856], [10.242, 9.147, 5.727], [1.128, 7.735, 9.995], [8.258, 10.286, 9.861], [5.79, 2.689, 9.46], [5.98, 1.523, 8.36], [9.199, 6.848, 10.37], [5.833, 8.577, 11.092], [8.882, 4.312, 10.323], [8.21, 5.675, 12.57], [1.67, 0.915, 8.584], [10.326, 1.927, 6.097], [8.086, 10.448, 8.213], [2.1, 4.301, 10.181], [0.436, 8.279, 13.458], [3.128, 7.13, 12.364], [6.425, 6.591, 14.173], [1.61, 4.126, 23.448], [8.663, 9.542, 17.229], [8.615, 5.571, 21.918], [1.639, 0.936, 19.702], [9.638, 8.642, 18.64], [10.56, 7.131, 19.364], [8.309, 2.812, 18.991], [0.16, 3.288, 18.217], [6.858, 1.736, 21.442], [10.208, 1.558, 19.229], [1.603, 1.683, 23.385], [6.037, 2.786, 16.265], [3.359, 2.978, 23.024], [4.981, 6.97, 19.212], [6.86, 2.985, 23.028], [5.48, 2.706, 19.141], [5.113, 9.377, 23.444], [3.515, 1.702, 19.214], [10.357, 6.978, 21.427], [3.71, 8.437, 19.439], [8.622, 0.387, 19.854], [1.817, 8.112, 19.34], [9.461, 9.46, 13.939], [3.237, -0.212, 15.984], [6.863, 9.705, 21.631], [8.616, 9.383, 23.442], [6.576, 0.958, 15.514], [3.363, 4.449, 21.632], [9.957, 0.737, 17.49], [6.906, 1.318, 19.273], [10.359, 9.704, 21.621], [4.956, 0.203, 19.775], [3.358, 1.728, 21.437], [2.01, 3.756, 16.226], [5.113, 0.32, 21.922], [10.363, 8.232, 23.01], [1.611, 0.317, 21.91], [10.352, 1.732, 21.431], [1.417, 9.701, 16.157], [2.295, 5.735, 14.486], [8.694, 5.879, 19.676], [8.611, 1.69, 23.394], [5.113, 5.568, 21.921], [5.356, 10.0, 15.532], [3.364, 8.231, 23.015], [6.873, 6.984, 21.436], [3.366, 6.977, 21.432], [3.365, 9.701, 21.624], [5.107, 4.129, 23.452], [7.158, 8.185, 17.602], [6.766, 5.165, 17.818], [1.612, 6.935, 23.38], [3.832, 8.888, 17.524], [1.648, 4.678, 18.148], [8.768, 4.518, 17.995], [8.622, 6.94, 23.393], [6.862, 4.456, 21.639], [7.1, 0.488, 17.495], [8.611, 0.324, 21.916], [1.612, 5.563, 21.914], [5.216, 3.955, 17.624], [5.106, 1.686, 23.398], [3.516, 1.225, 17.356], [5.118, 6.936, 23.391], [8.612, 4.134, 23.449], [10.362, 4.45, 21.628], [3.334, 3.689, 18.641], [6.868, 8.233, 23.02], [10.358, 2.98, 23.02], [1.614, 9.377, 23.435], [10.45, 2.333, 15.783], [1.451, 5.542, 19.874], [1.105, 7.576, 15.643], [6.4, 1.825, 13.606], [3.431, 8.554, 14.588], [5.396, 7.651, 16.318], [1.416, 8.002, 11.798], [6.54, 4.264, 14.387], [5.187, 8.972, 12.557], [4.545, 4.879, 15.797], [2.551, 4.797, 12.335], [8.747, 3.86, 16.078], [8.433, 0.366, 15.206], [4.75, 3.568, 12.842], [10.651, 0.672, 13.6], [6.968, 6.929, 19.206], [10.229, 2.454, 11.183], [10.439, 5.902, 17.657], [2.696, 6.068, 17.023]]}, "run_times": ["melt and quench of 2 cells with the learned potential PET-MAD, 64 runs (163 atoms): 2,056 to 5,463 s each on 4 vCPUs (AMD EPYC, Intel Xeon).", "r²SCAN relaxation, 126 runs (163 atoms): 130 to 1,142 s each on 16 vCPUs (AMD EPYC, Intel Xeon).", "HSE06 single point, 4 runs (163 atoms): 418 to 1,018 s each on 16 vCPUs (AMD EPYC, Intel Xeon)."]}